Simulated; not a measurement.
{"material": "amorphous Mo₆₈Ta₂₆Si₆", "nominal_atomic_percent": {"Mo": 68.0, "Si": 6.0, "Ta": 26.0}, "how_its_cells_were_made": "The learned potential PET-MAD-S 1.6 cooled 6 melts of about 100 atoms (starting temperature 2800 to 3400 K) at 30 to 100 K/ps, with its pressure corrected to DFT's, to 45% of their starting temperature, and then to 300 K in a few ps. VASP, in r²SCAN at one k-point, without spin, then relaxed each glass's atoms and volume at 0 K. So fast a quench leaves more disorder than a real glass has, and the composition may really crystallise or unmix.", "cell": "Number 2 of 6. One cell's values scatter about the glass's.", "atoms_in_the_cell": {"Mo": 68, "Si": 6, "Ta": 26}, "structure": {"method": "A learned potential's quench, relaxed in r²SCAN by VASP.", "cubic_cell_side_angstrom": 11.814, "positions_angstrom": {"Mo": [[10.86, 9.86, 10.22], [7.35, 6.08, 5.63], [6.46, 9.75, 8.97], [3.82, 7.83, 0.28], [5.63, 3.02, 10.04], [1.59, 5.94, 11.73], [4.22, 11.69, 2.91], [9.08, 11.45, 6.2], [5.42, 3.84, 5.36], [3.2, 9.16, 2.83], [1.86, 1.25, 3.88], [3.23, 3.47, 0.01], [8.63, 8.66, 1.07], [3.52, 5.15, 4.03], [7.6, 3.94, 7.78], [4.58, 1.04, 5.09], [6.42, 11.33, 1.22], [0.05, 4.21, 6.48], [6.98, 5.52, 10.29], [5.42, 0.06, 10.06], [4.83, 1.49, 0.56], [4.01, 11.14, 7.74], [8.68, 5.67, 0.67], [7.11, 11.31, 4.16], [9.56, 2.59, 6.78], [6.02, 9.33, 11.53], [9.31, 9.23, 3.55], [1.04, 8.36, 9.56], [6.17, 3.83, 0.54], [8.28, 8.01, 10.48], [8.87, 9.87, 8.16], [2.74, 5.16, 6.91], [11.43, 3.0, 4.24], [1.42, 2.7, 8.1], [1.42, 10.98, 2.35], [0.81, 2.54, 10.91], [4.4, 5.52, 10.86], [2.42, 3.18, 5.34], [1.98, 10.82, 5.3], [3.54, 9.54, 9.86], [8.86, 0.0, 2.03], [1.33, 8.89, 0.58], [4.87, 8.24, 7.38], [9.68, 8.24, 6.09], [9.32, 1.47, 4.17], [2.81, 7.68, 5.07], [11.05, 4.28, 0.09], [10.33, 6.27, 4.62], [4.07, 2.94, 2.75], [0.94, 11.43, 11.33], [10.83, 3.03, 9.03], [2.32, 1.35, 1.12], [8.83, 2.9, 1.61], [9.83, 5.58, 7.16], [6.34, 9.35, 2.68], [6.39, 11.29, 6.98], [6.35, 6.84, 0.78], [2.37, 9.04, 7.17], [2.11, 6.89, 2.32], [8.47, 3.94, 4.75], [11.05, 7.07, 2.01], [10.29, 4.64, 2.62], [0.96, 5.63, 4.39], [7.42, 1.38, 11.78], [2.99, 6.84, 8.99], [3.1, 1.2, 10.02], [10.93, 7.3, 11.32], [8.12, 7.02, 3.29]], "Si": [[2.58, 1.04, 6.61], [10.43, 7.77, 8.63], [4.14, 5.38, 1.57], [3.21, 3.97, 9.24], [5.47, 7.52, 9.77], [4.86, 6.37, 5.78]], "Ta": [[3.69, 10.73, 0.44], [8.38, 10.8, 10.9], [10.3, 1.05, 11.37], [8.53, 3.25, 10.61], [11.06, 11.23, 4.16], [9.54, 5.55, 9.75], [0.39, 8.66, 4.05], [6.56, 1.9, 3.01], [11.53, 9.92, 7.12], [7.12, 1.81, 5.93], [7.17, 8.87, 5.49], [11.48, 1.52, 1.93], [7.71, 1.07, 8.77], [0.49, 5.44, 9.26], [4.74, 2.26, 7.64], [10.88, 10.14, 1.31], [5.09, 7.24, 3.28], [0.49, 7.08, 6.8], [1.48, 3.99, 2.16], [7.67, 7.18, 8.04], [1.44, 11.45, 8.54], [0.02, 1.13, 6.26], [6.56, 4.77, 2.96], [4.63, 9.95, 5.13], [5.32, 5.28, 8.11], [10.48, 0.39, 8.71]]}}, "density": {"method": "The volume that VASP's r²SCAN gave after the learned potential's quench.", "known_error": "Against 31 measured amorphous metals it was 3% high on average, and its root-mean-square error in a change was 9%.", "g_per_cm3": 11.5}, "resistivity": {"method": "Calculated by the Kubo–Greenwood formula, in r²SCAN without spin, by our plane-wave PAW DFT code, at 500 eV on a shifted 3×3×3 mesh. The formula's delta function is broadened to a half-width of 0.1 eV at 1/e of its height. The conductivity is averaged over the axes. The structure is VASP's relaxed one, with no thermal motion, so the temperature enters only by the Fermi function. Spin–orbit coupling, localisation beyond the cell, and a real sample's impurities, voids and surfaces are left out.", "known_error": "It narrowly missed our bar on 93 measured amorphous metals with under 40% of Mn, Fe and Co. It was about 10% low on average, and the root-mean-square error of the logarithm was 26% (32% among films), against 53% for one constant. By a split made afterwards, the 71 that are based on transition metals give 21% against 28%, with 83% of clearly different pairs in the right order, where our bar is 85%. All ten that measure over 300 µΩ cm came out at 0.4 to 0.7 of that. Only one of the 93 held nitrogen, and none was a boride or phosphide of an early transition metal.", "cautions": ["Some of these results are doubtful; see the notes after them."], "at_300_k_microohm_cm": 119.0, "at_other_broadenings_microohm_cm": {"0.05 eV": 118.0, "0.2 eV": 116.0, "0.4 eV": 115.0}, "notes_on_the_results": {"cautions": ["In this cell, Bragg reflections are stronger than in most of our glasses, and such partial order can lower the resistivity.", "Among the checked alloys that were calculated at 100 to 200 µΩ cm, one constant did as well as this method (22%), so a small difference from another such alloy may not be real."]}}, "density_of_states": {"method": "Our sums over the same levels, in r²SCAN without spin, by our plane-wave PAW DFT code, each broadened by exp(−x²/s²) with s = 0.15 eV, and counting both spins.", "known_error": "It wasn't checked against measurements. A measured Sommerfeld coefficient is larger than the bare one, by the electrons' coupling to vibrations and spins.", "at_the_fermi_level_per_ev_and_atom": 0.8}, "run_times": ["r²SCAN ground state and Kubo–Greenwood sums in our DFT code (100 atoms): 400 s on 16 vCPUs (AMD EPYC)."]}